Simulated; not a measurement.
{"title": "Dissociative adsorption, on bare GaN(10-10): WF₆ dissociates at its bond to F", "sort": "dissociative adsorption", "process": "Steps of this sort occur in chemical vapour and atomic layer deposition. These molecules and this surface are one of many combinations that were calculated for comparison, and need not be a working process.", "equation": "WF₆ → WF₅* + F*", "notation": "A star marks what is bound to the surface.", "surface": "bare GaN(10-10)", "molecules": ["WF₆, tungsten hexafluoride"], "series": [{"series": "on several surfaces: WF₆ dissociates at its bond to F", "what_changes": "the surface", "here": "bare GaN(10-10)"}], "method": {"slab": "The slab was cut from the bulk crystal, with 4 bilayers and a bare, relaxed back. The lowest 2 are held. The cell has r²SCAN+rVV10's own lattice constants. For this record DFT relaxed all but the 48 held atoms of the slab's 96 (Ga₄₈N₄₈), in a periodic cell of 10.85 by 10.35 Å at 118° (0.99 nm²) that is 27.5 Å high.", "dft": "Plane-wave PAW DFT in our DFT code, with a cutoff of 570 eV (around which the plane waves fade out), the Γ point alone, Gaussian smearing of 0.01 eV and a dipole correction. Each gas is one molecule in a box, at the same cutoff. Structures were converged on r²SCAN+rVV10's own forces, to 0.03 eV/Å unless a doubt says otherwise, by our optimiser, in which a learned potential only chooses the next point. Each energy is then a single point with a search for lower electronic states, magnetic ones included. The values in HSE06-D3(BJ), rev-vdW-DF2, RPBE and ωB97M-V are such single points on r²SCAN+rVV10's structures, and not those methods' own minima or saddles. RPBE has no dispersion term, so can put a state that dispersion binds, as it does a large adsorbed molecule, far too high.", "search": "Paths were searched with the potential PET-MAD (PET-MAD-S 1.6, learned from r²SCAN without spin), with D3(BJ) added. From 8 choices of reacting atoms it relaxed 206 poses with the bonds half made, tried to climb from 24 of them to saddles, and drove the bonds from 20 other starts, and found 26 paths, repeats included. The choices were of these sorts: with the molecule's W brought to an N atom bonded to three Ga, and its F to a Ga atom bonded to three N, across the bond between those; with the molecule's W brought to an N atom bonded to three Ga, and its F to a Ga atom bonded to three N; with the molecule's W brought to an N atom bonded to four Ga, and its F to a Ga atom bonded to three N, across the bond between those. A second learned potential made 144 further searches for saddles and relaxed 200 poses of the adsorbed gas. 6 of the lowest paths were then tried in DFT. The record gives one that runs downhill from the gas if there is one, and otherwise the lowest, preferring those without side reactions. Each saddle has a negative curvature in DFT, and was followed down on both sides. A lower path, or another reaction altogether, may exist. Any barrier between the gas and the path's start wasn't searched for in DFT.", "zero_point_terms": "They are harmonic, from the vibrations of 13 atoms at and around the reacting bonds, with all the others held. Each is for r²SCAN+rVV10's own states, and needn't suit a method whose value is between others.", "warnings": "The optimiser's points go through the program's interface for dynamics, which can warn of a trajectory's energy whenever the search jumps to an unrelated structure. A real change of electronic state at a given structure shows against its single point, and is then listed as a doubt."}, "known_errors": ["This sort of step missed our check against measurements. Against 2 measured activation energies of water's and methanol's sticking on Si(001), with zero-point terms added, r²SCAN+rVV10 was off by 0.45 eV on average (123% of their mean size), and too low in each. On the same structures the error was 0.27 eV (74%) in HSE06-D3(BJ), 0.33 eV (92%) in rev-vdW-DF2, 0.15 eV (40%) in RPBE. An apparent activation energy of sticking is only a rough measure of the saddle's energy from the gas. No precursor was checked.", "In 97 random steps of this kind, searched with one potential, a second search with twice the tries found a path more than 0.1 eV lower, or one with no barrier, in 16, where barriers averaged 0.9 eV. Three slower ones hadn't ended, and neither search can find a mechanism that wasn't among its routes.", "On our structures, mostly of non-metals, VASP's single points repeated 133 of r²SCAN+rVV10's barriers to 0.008 eV on average (1% of their mean size), and 159 reaction energies to 0.012 eV (1%). A finer k-mesh moved such values by under 0.01 eV on average (under 1%), and by 0.17 eV at most.", "Energies are electronic ones, extrapolated to no smearing, with no zero-point, thermal or entropy terms and no spin–orbit coupling. They hold for this slab and coverage, and the slab's size wasn't varied for this case."], "doubts": ["Some of these results are doubtful; see the notes after them."], "reacting_bonds": {"site_and_mechanism": "with the molecule's W brought to an N atom bonded to three Ga, and its F to a Ga atom bonded to three N, across the bond between those", "bonds_to_form": ["W97–N93", "F98–Ga87"], "bonds_to_break": ["W97–F98"], "bonds_free_to_break_or_stay": ["N93–Ga87"]}, "outcome": "One saddle was found on the path.", "values": [{"quantity": "barrier, for a later part of the step", "definition": "The energy of the saddle less that of the adsorbed complex. The path itself starts 0.14 eV above the latter, and no barrier between those two was calculated.", "eV": {"r²SCAN+rVV10": 0.16, "HSE06-D3(BJ)": 0.16, "rev-vdW-DF2": 0.1, "RPBE": -0.02, "ωB97M-V": 0.18}, "agreement": "The slab's 4 methods with dispersion span 0.08 eV, or 50% of r²SCAN+rVV10's value.", "zero_point_term_to_add_eV": {"r²SCAN+rVV10": -0.02}}, {"quantity": "saddle's energy from the gas, for a later part of the step", "definition": "The energy of the saddle less that of the reactants apart. It's negative where the saddle lies below the gas's level.", "eV": {"r²SCAN+rVV10": -2.43, "HSE06-D3(BJ)": -2.4, "rev-vdW-DF2": -1.9, "RPBE": -0.76, "ωB97M-V": -2.46}, "agreement": "The slab's 4 methods with dispersion agree on the sign, and span 0.56 eV, or 23% of r²SCAN+rVV10's value. RPBE, without dispersion, has the same sign as r²SCAN+rVV10.", "zero_point_term_to_add_eV": {"r²SCAN+rVV10": 0.01}}, {"quantity": "reverse barrier, for a part of the step", "definition": "The energy of the saddle less that of the path's end.", "eV": {"r²SCAN+rVV10": 0.05, "HSE06-D3(BJ)": 0.08, "rev-vdW-DF2": 0.09, "RPBE": 0.17, "ωB97M-V": 0.06}, "agreement": "The slab's 4 methods with dispersion span 0.04 eV.", "zero_point_term_to_add_eV": {"r²SCAN+rVV10": 0.01}}, {"quantity": "largest rise", "definition": "Each method's own largest rise from one state to a later one, between the reactants and the products, among the states that it calculated. In r²SCAN+rVV10 it's from the adsorbed complex to the saddle.", "eV": {"r²SCAN+rVV10": 0.16, "HSE06-D3(BJ)": 0.16, "rev-vdW-DF2": 0.1, "RPBE": 0.05, "ωB97M-V": 0.18}, "agreement": "The slab's 4 methods with dispersion span 0.08 eV, or 50% of r²SCAN+rVV10's value.", "zero_point_term_to_add_eV": {"r²SCAN+rVV10": -0.02}}, {"quantity": "adsorption energy", "definition": "The energy of the adsorbed complex less that of the reactants apart. It's negative where the gas binds, before it reacts. Only places near the reacting sites were searched.", "eV": {"r²SCAN+rVV10": -2.6, "HSE06-D3(BJ)": -2.56, "rev-vdW-DF2": -2.0, "RPBE": -0.74, "ωB97M-V": -2.65}, "agreement": "The slab's 4 methods with dispersion agree on the sign, and span 0.65 eV, or 25% of r²SCAN+rVV10's value. RPBE, without dispersion, has the same sign as r²SCAN+rVV10.", "zero_point_term_to_add_eV": {"r²SCAN+rVV10": 0.03}}, {"quantity": "reaction energy", "definition": "The energy of the path's end less that of the reactants apart. It's negative where the step releases energy. The product is the minimum in which this path ends, and may not be the lowest.", "eV": {"r²SCAN+rVV10": -2.49, "HSE06-D3(BJ)": -2.48, "rev-vdW-DF2": -1.99, "RPBE": -0.93, "ωB97M-V": -2.52}, "agreement": "The slab's 4 methods with dispersion agree on the sign, and span 0.53 eV, or 21% of r²SCAN+rVV10's value. RPBE, without dispersion, has the same sign as r²SCAN+rVV10.", "zero_point_term_to_add_eV": {"r²SCAN+rVV10": 0.01}}], "notes": ["A separate search over sites and conformers found no product of this equation alone that lies more than 0.05 eV below this path's.", "No rate is given, since the barrier or the vibrations that were calculated don't support one."], "states": {"about": "All of these are r²SCAN+rVV10's, unless a key names another method. An atom's number is its place in the cell, and a bonded neighbour is any atom within about 1.3 times the sum of the covalent radii, which at a saddle can be a mere contact. Energies count from the surface before the step, with any arriving gas far away. An imaginary wavenumber is from DFT's curvature along a direction that the optimiser's model gave, so its size is a lower limit. A slab's gap and edges are those of the whole thin slab at its k-points, surface states and underside included, so they aren't the material's own. Where a molecule has no bound empty level, its LUMO is a state of its box. The dipole is the whole cell's, and is positive where its positive end is on top.", "in_order": [{"state": "the surface before the step", "is": "a minimum", "lengths_Å": {"N93–Ga87": 1.81}, "bonded_neighbours_Å": {"Ga87": "N93 1.81, N83 1.90, N81 1.90", "N93": "Ga87 1.81, Ga78 1.88, Ga76 1.88"}, "bader_charges_e": {"Ga87": 1.56, "N93": -1.59}, "gap_eV": {"r²SCAN+rVV10": 1.96, "HSE06-D3(BJ)": 2.84}, "band_edges_from_the_vacuum_eV": {"r²SCAN+rVV10": {"highest_filled": -5.85, "lowest_empty": -3.89}, "HSE06-D3(BJ)": {"highest_filled": -6.27, "lowest_empty": -3.43}}, "dipole_e_Å": 0.0}, {"state": "the arriving gas", "is": "a molecule of WF₆", "lengths_Å": {"W97–F98": 1.84}, "bonded_neighbours_Å": {"W97": "F103 1.84, F102 1.84, F101 1.84, F98 1.84, F99 1.84, F100 1.84", "F98": "W97 1.84"}, "bader_charges_e": {"W97": 3.51, "F98": -0.58}, "homo_lumo_gap_eV": {"r²SCAN+rVV10": 5.94, "HSE06-D3(BJ)": 7.39}}, {"state": "the adsorbed complex", "is": "a minimum off the path, the lowest that was found with the gas whole, which may lie at another site", "energy_eV": -2.6, "lengths_Å": {"W97–F98": 2.17, "W97–N93": 1.93, "F98–Ga87": 1.92}, "bonded_neighbours_Å": {"Ga87": "N83 1.89, N81 1.89, N93 1.99, F98 1.92", "N93": "W97 1.93, Ga87 1.99, Ga76 2.02, Ga78 2.04", "W97": "F102 1.84, F99 1.84, F100 1.86, F101 1.95, F103 2.07, F98 2.17, N93 1.93", "F98": "Ga87 1.92, W97 2.17"}, "bader_charges_e": {"Ga87": 1.78, "N93": -1.54, "W97": 3.28, "F98": -0.72, "sum over the atoms from the gas": -0.59}, "gap_eV": {"r²SCAN+rVV10": 1.64, "HSE06-D3(BJ)": 2.43}, "dipole_e_Å": -0.51, "other_bonds_since_the_reactants": "Ga88–F103 formed"}, {"state": "the path's start", "is": "a minimum", "energy_eV": -2.46, "lengths_Å": {"W97–N93": 1.94, "F98–Ga87": 1.87, "W97–F98": 2.25, "N93–Ga87": 2.02}, "bonded_neighbours_Å": {"Ga87": "F98 1.87, N81 1.89, N83 1.89, N93 2.02", "N93": "W97 1.94, Ga78 2.01, Ga87 2.02, Ga76 2.05", "W97": "F101 1.84, F100 1.84, F99 1.87, F102 1.89, F103 2.09, F98 2.25, N93 1.94", "F98": "Ga87 1.87, W97 2.25"}, "bader_charges_e": {"Ga87": 1.77, "N93": -1.56, "W97": 3.29, "F98": -0.72, "sum over the atoms from the gas": -0.56}, "gap_eV": {"r²SCAN+rVV10": 1.46, "HSE06-D3(BJ)": 2.26}, "dipole_e_Å": -0.54, "other_bonds_since_the_reactants": "Ga88–F103 formed"}, {"state": "the saddle", "is": "a saddle", "energy_eV": -2.43, "lengths_Å": {"W97–N93": 1.92, "F98–Ga87": 1.8, "W97–F98": 2.57, "N93–Ga87": 2.07}, "angles_deg": {"F98–W97–N93": 72, "Ga87–N93–W97": 106, "W97–F98–Ga87": 92, "N93–Ga87–F98": 88}, "imaginary_wavenumber_per_cm": 84, "bonded_neighbours_Å": {"Ga87": "F98 1.80, N81 1.89, N83 1.90, N93 2.07", "N93": "W97 1.92, Ga78 2.02, Ga76 2.06, Ga87 2.07", "W97": "F100 1.83, F101 1.83, F99 1.88, F102 1.88, F103 2.05, N93 1.92", "F98": "Ga87 1.80"}, "bader_charges_e": {"Ga87": 1.78, "N93": -1.55, "W97": 3.29, "F98": -0.74, "sum over the atoms from the gas": -0.58}, "gap_eV": {"r²SCAN+rVV10": 1.44, "HSE06-D3(BJ)": 2.23}, "dipole_e_Å": -0.56, "other_bonds_since_the_reactants": "Ga88–F103 formed"}, {"state": "the path's end", "is": "a minimum", "energy_eV": -2.49, "lengths_Å": {"W97–N93": 1.91, "F98–Ga87": 1.76, "W97–F98": 3.12, "N93–Ga87": 2.11}, "bonded_neighbours_Å": {"Ga87": "F98 1.76, N81 1.91, N83 1.91, N93 2.11", "N93": "W97 1.91, Ga78 2.05, Ga76 2.09, Ga87 2.11", "W97": "F100 1.82, F101 1.83, F99 1.88, F102 1.88, F103 2.00, N93 1.91", "F98": "Ga87 1.76"}, "bader_charges_e": {"Ga87": 1.79, "N93": -1.54, "W97": 3.29, "F98": -0.74, "sum over the atoms from the gas": -0.59}, "gap_eV": {"r²SCAN+rVV10": 1.35, "HSE06-D3(BJ)": 2.16}, "dipole_e_Å": -0.57, "other_bonds_since_the_reactants": "Ga88–F103 formed"}]}, "structures": {"about": "Positions in Å of the reacting groups and the atoms that hold them, with the vacuum along +z. The slab is periodic in its plane, so two bonded atoms may be printed a cell apart. The minima and saddles are r²SCAN+rVV10's.", "the path's start": "Ga76 2.74 1.51 14.26; Ga78 5.65 3.11 14.23; N81 4.34 -1.32 14.25; N83 7.10 0.17 14.28; Ga87 5.40 -0.01 15.08; Ga88 2.88 4.61 15.08; N93 4.51 1.80 15.25; W97 4.55 2.13 17.16; F98 5.12 -0.04 16.93; F99 4.15 2.87 18.83; F100 6.25 1.81 17.78; F101 3.08 1.10 17.55; F102 5.29 3.84 16.85; F103 2.98 3.43 16.66", "the saddle": "Ga76 2.75 1.51 14.27; Ga78 5.65 3.10 14.23; N81 4.34 -1.32 14.23; N83 7.10 0.18 14.27; Ga87 5.42 -0.05 15.13; Ga88 2.88 4.63 15.05; N93 4.51 1.80 15.29; W97 4.53 2.24 17.16; F98 5.19 -0.23 16.91; F99 4.14 2.94 18.86; F100 6.21 1.80 17.73; F101 3.15 1.11 17.58; F102 5.29 3.94 16.87; F103 2.97 3.48 16.68", "the path's end": "Ga76 2.75 1.50 14.28; Ga78 5.66 3.09 14.24; N81 4.33 -1.31 14.22; N83 7.09 0.19 14.27; Ga87 5.44 -0.08 15.17; Ga88 2.87 4.65 15.00; N93 4.51 1.81 15.36; W97 4.49 2.38 17.18; F98 5.40 -0.58 16.86; F99 4.07 3.05 18.88; F100 6.09 1.73 17.75; F101 3.30 1.06 17.64; F102 5.32 4.04 16.90; F103 2.94 3.55 16.68"}, "notes_on_the_results": {"doubts": ["At the path's start W97–F98 lengthened by over a fifth already. No saddle was located for that, and one may lie higher."]}, "run_times": ["search for the step's paths with the learned potential PET-MAD and D3(BJ) (103 atoms): 3,162 s on 16 vCPUs (AMD EPYC).", "first guesses at the step's saddles with the learned potential PET-MAD and D3(BJ) (103 atoms): 243 s on 16 vCPUs (AMD EPYC).", "searches for saddles and their ends with a learned potential, and not DFT, 3 runs (103 atoms): 10 to 329 s each on one shared H100.", "turning groups about their bonds, with no energies: 2 s on 4 vCPUs (AMD EPYC).", "relaxations with a learned potential, and not DFT, 2 runs (103 atoms): 20 to 48 s each on one shared H100.", "checks of the proposed structures with the learned potential PET-MAD and D3(BJ), 2 runs (103 atoms): 20 to 312 s each on 8 vCPUs (Intel Xeon).", "r²SCAN+rVV10 relaxation in our DFT code, with the learned potential PET-MAD choosing the steps, 8 runs (96 to 103 atoms): 35 to 102 s each on 16 vCPUs (AMD EPYC, Intel Xeon).", "r²SCAN+rVV10 single point in our DFT code, with a search for lower electronic states, 11 runs (96 to 103 atoms): 75 to 159 s each on 16 vCPUs (AMD EPYC, AMD EPYC 9755, Intel Xeon, Intel Xeon 6975P-C).", "r²SCAN+rVV10 relaxation of a molecule in our DFT code, with the learned potential PET-MAD choosing the steps (7 atoms): 19 s on 8 vCPUs (AMD EPYC).", "r²SCAN+rVV10 single point of a molecule in our DFT code, with a search for lower electronic states (7 atoms): 31 s on 8 vCPUs (AMD EPYC).", "r²SCAN+rVV10 search for saddles and their ends in our DFT code, with the learned potential PET-MAD choosing the steps (103 atoms): 619 s on 16 vCPUs (AMD EPYC).", "search for the lowest product with the learned potential PET-MAD and D3(BJ) (103 atoms): 425 s on 16 vCPUs (AMD EPYC).", "rev-vdW-DF2 single point of a molecule in our DFT code, with a search for lower electronic states (7 atoms): 14 s on 8 vCPUs (AMD EPYC).", "RPBE single point of a molecule in our DFT code, with a search for lower electronic states (7 atoms): 11 s on 8 vCPUs (AMD EPYC).", "HSE06-D3(BJ) single point of a molecule in our DFT code, with a search for lower electronic states (7 atoms): 12 s on one H200.", "ωB97M-V single point of a molecule in our DFT code, with a search for lower electronic states (7 atoms): 14 s on one H200.", "rev-vdW-DF2 single point in our DFT code, with a search for lower electronic states (96 atoms): 87 s on 16 vCPUs (Intel Xeon).", "RPBE single point in our DFT code, with a search for lower electronic states (96 atoms): 25 s on 16 vCPUs (AMD EPYC).", "HSE06-D3(BJ) single point in our DFT code, with a search for lower electronic states (96 atoms): 13 s on one H100.", "ωB97M-V single point in our DFT code, with a search for lower electronic states (96 atoms): 25 s on one H100.", "rev-vdW-DF2 single points on 4 structures in our DFT code, with a search for lower electronic states (103 atoms): 275 s on 16 vCPUs (Intel Xeon).", "RPBE single points on 4 structures in our DFT code, with a search for lower electronic states (103 atoms): 294 s on 16 vCPUs (AMD EPYC).", "HSE06-D3(BJ) single points on 4 structures in our DFT code, with a search for lower electronic states (103 atoms): 68 s on one H100.", "ωB97M-V single points on 4 structures in our DFT code, with a search for lower electronic states (103 atoms): 90 s on one H100.", "r²SCAN+rVV10 force constants by finite differences in our DFT code, 5 runs (96 to 103 atoms): 460 to 1,434 s each on 16 vCPUs (AMD EPYC, Intel Xeon).", "r²SCAN+rVV10 force constants by finite differences in our DFT code (7 atoms): 131 s on 8 vCPUs (AMD EPYC)."]}